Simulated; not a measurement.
{"film": "RuAl", "face": "RuAl(100)", "precursor": "Ru(C6H6)(chd)", "co_reactants": ["Al(CH3CH(CH2)CH3)3"], "abbreviations": {"CH3CH(CH2)CH3": "isobutyl, C4H9", "chd": "1,3-cyclohexadiene, C6H8", "C6H6": "benzene, C6H6"}, "about": "A calculated cycle of thermal atomic layer deposition (ALD), in growth on one face of the film itself, so it says nothing of nucleation on another material. Its values are calculated, and use a measurement only where they say so. The precursor and the process may never have been tried, and volatility wasn't calculated. * marks an adsorbed species, (g) a gas and (s) a solid. Formulas show which atoms are joined, and no multiple bonds.", "caveat": "In rev-vdW-DF2's tests of this slab with Cl, CO and an adatom, a finer k-mesh than the energies' moved an energy of adsorption by up to 0.02 eV (0.9%), a wider cell (where the site was the same) by 0.02 eV (0.9%), and more held layers by 0.02 eV (1.2%), where the percentages are of those energies' mean size.", "series": ["Thermal ALD on RuAl(100) with Al(CH3CH(CH2)CH3)3, in which the metal's precursor changes", "Thermal ALD on RuAl(100) from Ru(C6H6)(chd), in which the co-reactant changes", "Thermal ALD from Ru(C6H6)(chd) and Al(CH3CH(CH2)CH3)3, in which the film or its face changes"], "conditions": "Ru(C6H6)(chd) at 10 Pa for 2 s, then Al(CH3CH(CH2)CH3)3 at 100 Pa for 10 s, each followed by 5 s in vacuum.", "method": {"slab": "The slab was cut from the crystal at rev-vdW-DF2's lattice (a = 2.993 Å), and is 8.8 Å thick, with its lowest 57% of atoms held and Al outermost. In rev-vdW-DF2 it had the lowest surface energy of 8 endings of 5 low-index faces that aren't polar, each in its smallest cell, at chemical potentials midway between those of the film's equilibria with its two neighbouring solids.", "dft": "Plane-wave PAW DFT in our DFT code. Each adsorbed fragment and each step was calculated alone on a slab about 11 to 14 Å wide. Learned potentials proposed poses and paths, and rev-vdW-DF2 gave the structures and the adsorbates' harmonic vibrations. r²SCAN+rVV10, optB88-vdW and RPBE are single points on those. optB88-vdW is close kin to rev-vdW-DF2, so their agreement shows little. RPBE has no dispersion, and can leave a molecule unbound on those structures, which acts as a false barrier to its landing, so its kinetics means little for bulky precursors.", "network": "The steps were listed by rule: the loss of each ligand, the scissions of small fragments, chosen transfers of H and of ligands, and the ways to volatile products. A step outside that list may be faster. A metal complex or silane that any of our cycles doses is taken only in the pose in which it lands, even where a step makes it on the face. Some have a form that is lower by 0.2 to about 2 eV, so such a step can be far too slow. A larger ligand breaks down only by the one or two routes that a rough search with the learned potential PET-MAD found easiest, and takes H in one order. That choice matters: for one Ru precursor, adding other cycles' carbon fragments cut the growth 7 to 600 times, and the precursor's own deposition thousands of times. The co-reactant by itself runs on all this cycle's steps, which depend on the precursor's ligands, so its own deposit, and whether growth counts as self-limited, can differ greatly between cycles on one face.", "rates": "Harmonic transition-state theory, on the adsorbates' own modes less a saddle's lowest, with those under 50 cm⁻¹ raised to that, and ideal gases with their full entropy. There's no tunnelling, and equivalent paths count once. Diffusion and a molecule's landing in its adsorbed state are assumed to have no barrier. An atom joins or leaves a solid, with no barrier, as a bare adatom. On a flat face a lone one usually lies well above the solid, so the last ligand may leave more easily at a real step or island. A metal atom can also do so with one of the face's O, as at a kink, and in a further run with one halogen. Either can give etching, which may or may not be real. Where DFT's layers of a compound film's own elements, or of Al or Zn, gather into islands, atoms also pass straight between those and the solids, which can speed etching as well as growth, though a step's values are a lone adatom's. Other atoms first have to leave theirs.", "simulation": "Our own mean-field rate equations, with 15 sites a nm² and nothing fitted to measurements, ran from the clean face for up to 100 cycles. Residues can go on building up for thousands, so even a growth that isn't marked as still changing may later fall, or stop. By-products never return, one with a metal, Si or B but no C or H leaves no faster than its vapour pressure in that functional allows (where it isn't also a reactant, and the calculated solids and 100 Pa of O2 can make it up; RPBE's is often many powers of ten above the others', and can give false etching), and the face keeps its structure. In a cycle, residues stay on top and block the face, and a solid that their chemical potentials favour is only noted. The precursor was also run by itself, on the steps that all its cycles on this face share, and once more with its metal's carbides, nitrides, oxides and phosphides free to grow and one atomic layer of the film within reach. Any carbon of its own can also become graphite, with no barrier, in a third such run, and in no other. In those three its own O, and its N except on a nitride, are crowded as its other fragments are. No other solid has a surface of its own, so the model can miss the growth of an oxide that ends a real window. The cycles ended sooner only where they repeated exactly, or were very slow to integrate. Any others are marked as still changing if their deposit varied by over 5% plus 0.005 atoms a nm² in the last 30, unless they swing. A swing's mean can depend on the time steps. The metal and each calculated compound of the film's two elements can grow, with no barrier to nucleation or to mixing, though a bare metal atom reaches a compound only through its pure solid, and one atomic layer of the earlier film can react in each cycle, or in the whole of a reactant's run by itself. Many windows rest on that depth. Bare foreign adatoms that are under 1e-20 a site name no solid, unless the face also holds islands of them, or bare carbon chains.", "crowding": "A fragment's binding weakens as in DFT's layers of it, or of one with the same two or more atoms other than H, and steeply beyond the densest, which a small cell can make too sharp for a large ligand. Any other, and NH3, is raised by the layer's spreading pressure times its van der Waals footprint, and if it's volatile by at most its binding. Any attraction in DFT's layers is left out, unless single atoms gather into islands. A gas with a calculated vapour pressure counts as volatile above 1e-4 Pa, a sharp switch that can itself start or stop the growth. Only this cycle's own layers lend their curves, so another cycle on this face may crowd the same fragment differently. A molecule that may lie on top of the layer takes almost no room, so one that evaporates slowly can pile up past a layer. A metal complex's saddle is raised as its reactants are, and any other by the mean of its two sides. There are no hydrogen bonds between unlike species, so NH3 and H2O are hindered too much. In 5678 of our rev-vdW-DF2 calculations of a fragment or a saddle in a layer of another, made after this rule was chosen, the mean rise was 0.52 eV, and 0.80 eV by this rule, whose mean error was 0.50 eV (77% of the rises' mean size). 40% of those layers were of O, CO, Cl or F, and 75% on pure metals. A full layer can jam, since a step's products need their whole size in it, which can give a false lack of growth. Growth can be very sensitive to those sizes: making one residue 7% smaller cut one cycle's a hundredfold, and giving fragments that differ only in H their own sizes, in place of one, moved some onsets by over 200 K, in several functionals alike. The model also assumes that H crowds only H, that bare metal atoms crowd only each other, that a co-reactant's own O, N, halogen, Si, B, Al or Zn species crowd only each other (but for O beside a halide or oxide precursor), and that all the rest crowd each other. In DFT's layers those groups do crowd each other. The assumption stands in for a real layer's defects and for reactions on top of it, so the groups' amounts can add up to more than a real face holds. One further run has a single group. Where a layer was calculated in two cells, and its lone fragment binds more strongly in the wider one than in the narrower, that gain is left out, as is any smaller repulsion."}, "checks_against_measurements": ["This model missed our pass mark against published processes (70% of each outcome right, and temperatures within 50 K, better than guessing their median and 75% in order). So did an earlier version, whose cases guided its changes. It ran at its own doses, on flat faces, and is fitted to no case, but wasn't built blind to any. Growth counted, self-limited or not, at any temperature that the paper tried, unless one foreign solid stayed favoured. The figures are rev-vdW-DF2's. Its new cases are too few for a pass. Of 6 processes that grew the metal, it grew it in 3, but all of those are just old cases with one more dose. In 6 that grew an oxide or a nitride, it grew no metal, but nothing else either. For 7 precursors, its temperatures of decomposition were a mean 219 K from the published ones (42% of the absolute temperature; +162 K with its sign), or 120 K (23%; +40 K) if their carbon can become graphite, against 85 K for guessing their median. Many of the published ones are only upper bounds, and one is disputed. On the old cases, which are no test of the changes, it grew the metal in 19 of the 24 that did (RPBE in 4, and rev-vdW-DF2 in 2 if every adsorbate crowds every other), and wrongly in 3 of the 11 that didn't. It was off by 78 K (16%; +58 K) in 18 lowest reported temperatures of growth, against 47 K for guessing, and by 267 K (50%; +255 K) in 8 of decomposition, or 126 K (24%; +37 K) with graphite, against 86 K. Temperatures outside 50 to 650 °C count as those ends, and without graphite 9 of the 15 precursors didn't decompose below 650 °C. Most of the processes that grew the metal burn the ligands of Ru, Rh or Ir, and none confirms the model's growth from a chloride, or of a silicide or an aluminide.", "Against the tabulated enthalpies of 26 whole reactions of 12 precursors (halides, carbonyls and RuO₄), for each molecule of precursor, the mean absolute error was 1.57 eV (47% of the mean size) in rev-vdW-DF2, 1.59 (47%) in r²SCAN+rVV10, 1.94 (57%) in optB88-vdW and 1.76 (52%) in RPBE. Every one was too far uphill in every method, so the methods' spread doesn't show this error. VASP repeated three of them in all but RPBE, and was a further 0.05 to 0.36 eV uphill (2% to 13% of the error). In rev-vdW-DF2, 93 differences between them of over 0.3 eV (5.1 on average) were 15% off, and 95% had the right sign. So rev-vdW-DF2 missed our pass mark (0.5 eV and 15%). For 3 that burn two precursors' ligands, the mean absolute error was 5.53 eV (8.9% of the mean size) in rev-vdW-DF2, 4.46 (7.1%) in r²SCAN+rVV10, 5.67 (9.1%) in optB88-vdW and 4.88 (7.8%) in RPBE. So rev-vdW-DF2 missed our pass mark (the same).", "Against 15 barriers of small molecules on Ru, Rh, Ir and NiAl, derived from measurements (three are those of functionals that match molecular beams, one of them RPBE), the mean absolute error was 0.41 eV (46% of the mean size) in rev-vdW-DF2, 0.50 (55%) in r²SCAN+rVV10, 0.35 (39%) in optB88-vdW and 0.16 (18%) in RPBE. On average rev-vdW-DF2 put the 7 from the gas 0.56 eV (77%) too low, the 5 splittings on the surface 0.29 eV (31%) too low and the 3 recombinations 0.28 eV (22%) too high. In rev-vdW-DF2, 29 differences between them of over 0.2 eV (0.87 on average) were 58% off, and 86% had the right sign. So rev-vdW-DF2 missed our pass mark (0.2 eV and 25%, with differences under 50% off and 85% right in sign). RPBE met it. Trends between faces are barely tested. No measured case had a halogen, a precursor or a large ligand, or was on Mo or a silicide.", "Against 9 binding energies of H, O and small molecules on Ru, Rh and Ir, derived from measurements, the mean absolute error was 0.33 eV (29% of the mean size) in rev-vdW-DF2, 0.49 (43%) in r²SCAN+rVV10, 0.33 (29%) in optB88-vdW and 0.29 (25%) in RPBE. In rev-vdW-DF2, all of them were too strong. RPBE's error is mostly that of NH₃ and two alkanes, which it binds too weakly or not at all. In rev-vdW-DF2, 7 differences between them of over 0.2 eV (0.61 on average) were 25% off, and 100% had the right sign. So rev-vdW-DF2 missed our pass mark (0.2 eV and 25%, with differences under 50% off and 85% right in sign). Trends between faces are barely tested. No measured case had a halogen, a precursor or a large ligand, or was on Mo or a compound."], "this_network": {"fragments": 72, "steps": {"with a saddle": 83, "with no saddle on their lowest proposed path": 2, "with an estimated top": 5}, "layers": 11}, "how_steps_are_given": "Each functional's list is the reaction energy and the barrier (electronic, in eV), and log10 of the rate constant per second at 200, 300 and 400 °C. All are for the bare face, and count from reactants that lie apart, so crowding changes them. A rate is the constant times each reactant's coverage, and a landing's is for one site at its dose's pressure. The bonds and the prefactor are rev-vdW-DF2's, and the prefactor goes with the electronic barrier at 300 °C. The lists of fastest steps rank only scissions, chosen transfers and desorption, and not additions or most other reverse steps, which may be faster.", "cycle": {"simulation": "rev-vdW-DF2's at 350 °C", "outcome": "the cycles deposit an excess of the co-reactant's metal, off the film's composition; the co-reactant by itself, from the clean face, goes on depositing its own metal", "its last cycle's balance for each Ru atom, to two figures, without traces but with side reactions, which an endless supply of gas can make huge": "1.5e+07 Al(CH3CH(CH2)CH3)3(g) + Ru(C6H6)(chd)(g) → 0.1 Ru4Al13(s) + 0.58 RuAl6(s) + 1.5e+07 Al(s) + 0.93 chd(g) + 1.1 C6H6(g) + 47000 CH3CH(CH3)CH3(g) + 4.4e+07 CH3C(CH2)CH3(g) + 2.2e+07 H2(g)", "route": "One closed route along that cycle's net flows, for one unit of RuAl6. Others run beside it, so its net reaction needn't be the balance.", "net": {"reaction": "6 Al(CH3CH(CH2)CH3)3(g) + Ru(C6H6)(chd)(g) → RuAl6(s) + chd(g) + C6H6(g) + 17/2 CH3CH(CH3)CH3(g) + 19/2 CH3C(CH2)CH3(g) + 1/2 H2(g)", "electronic energy, and free energy at 200, 300 and 400 °C with each gas at 1 bar, in eV": {"rev-vdW-DF2": [-2.51, -12.8, -14.81, -16.78], "r²SCAN+rVV10": [-2.28, -12.58, -14.58, -16.56], "optB88-vdW": [-1.55, -11.84, -13.85, -15.83], "RPBE": [-6.14, -16.44, -18.44, -20.42]}, "agreement": "The functionals agree on the sign at 300 °C, where they differ by up to 4.59 eV, or 30% of its mean size.", "by_other_methods": {"about": "Enthalpy at 298 K, partly from measurement. The gases and the solid's free atoms are in each method, in Gaussians, with rev-vdW-DF2's vibrations. The atoms condense by their elements' measured enthalpies of sublimation (CRC Handbook, 2000), and a compound forms from its elements in rev-vdW-DF2. It has no spin–orbit coupling, whose lowering of a heavy atom would put deposition further downhill. No rate or simulation uses it. Against the tabulated enthalpies of 12 reductions of gaseous halides and oxides by H₂, the mean absolute error was 0.46 eV (20% of the mean size) in ωB97M-V, 0.55 (23%) in ωB97M(2) and 0.35 (15%) in CCSD(T). So ωB97M-V missed our pass mark (0.5 eV and 15%). On the 26 reactions by which the slabs' methods were checked, the mean absolute error was 0.72 eV (21% of the mean size) in ωB97M-V, 0.85 (25%) in ωB97M(2) and 0.32 (9.4%) in CCSD(T). On the 3 that burn ligands, the mean absolute error was 1.68 eV (2.7% of the mean size) in ωB97M-V, 1.68 (2.7%) in ωB97M(2) and 0.32 (2.1%) in CCSD(T) (on the 1 that gave a value). No scored case had Rh or Ir.", "enthalpy_at_25_°C_eV": {"CCSD(T)": -2.06, "ωB97M-V": -1.66, "ωB97M(2)": -1.09}}}, "doses": [{"dose": "Ru(C6H6)(chd)", "sum": "Ru(C6H6)(chd)(g) → Ru(cyclo[CH2CHCHCHCHCH])* + C6H6(g) + 1/2 H2(g)", "steps": [{"step": "Ru(C6H6)(chd)(g) → Ru(C6H6)(chd)*", "rev-vdW-DF2": [-0.63, 0.0, 3.7, 3.7, 3.6], "r²SCAN+rVV10": [-0.68, 0.0, 3.7, 3.7, 3.6], "optB88-vdW": [-0.75, 0.0, 3.7, 3.7, 3.6], "RPBE": [0.21, 0.21, -3.5, -2.8, -2.4]}, {"step": "Ru(C6H6)(chd)* → Ru(cyclo[CCHCHCHCHCH])(chd)* + H*", "rev-vdW-DF2": [-2.05, 0.66, 6.7, 7.6, 8.3], "r²SCAN+rVV10": [-1.82, 0.87, 4.5, 5.8, 6.7], "optB88-vdW": [-2.16, 0.67, 6.6, 7.5, 8.2], "RPBE": [-1.28, 1.18, 1.1, 3.0, 4.4], "bonds_at_the_saddle": "C–H 1.52 Å", "log10_prefactor": 13.4}, {"step": "Ru(cyclo[CCHCHCHCHCH])(chd)* → Ru(chd)* + cyclo[CCHCHCHCHCH]*", "rev-vdW-DF2": [0.25, 0.87, 4.0, 5.5, 6.6], "r²SCAN+rVV10": [0.34, 1.04, 2.3, 4.1, 5.4], "optB88-vdW": [0.17, 0.87, 4.1, 5.6, 6.7], "RPBE": [-0.4, 0.93, 3.5, 5.1, 6.2], "bonds_at_the_saddle": "Ru–C 3.34 Å", "log10_prefactor": 13.2}, {"step": "Ru(chd)* → Ru(cyclo[CH2CHCHCHCHCH])* + H*", "rev-vdW-DF2": [0.25, 0.57, 8.1, 9.0, 9.6], "r²SCAN+rVV10": [0.45, 0.59, 7.9, 8.8, 9.5], "optB88-vdW": [0.2, 0.63, 7.4, 8.4, 9.1], "RPBE": [0.24, 0.54, 8.4, 9.3, 9.8], "bonds_at_the_saddle": "C–H 1.45 Å", "log10_prefactor": 14.0}, {"step": "cyclo[CCHCHCHCHCH]* + H* → C6H6*", "rev-vdW-DF2": [-0.67, 1.22, 0.4, 2.6, 4.1], "r²SCAN+rVV10": [-0.73, 1.05, 2.1, 4.0, 5.4], "optB88-vdW": [-0.53, 1.38, -1.4, 1.1, 2.9], "RPBE": [-0.16, 1.38, -1.4, 1.1, 2.9], "bonds_at_the_saddle": "C–H 1.43 Å", "log10_prefactor": 13.3}, {"step": "C6H6* → C6H6(g)", "rev-vdW-DF2": [1.11, 1.11, 5.1, 7.1, 8.5], "r²SCAN+rVV10": [1.0, 1.0, 6.4, 8.2, 9.4], "optB88-vdW": [1.15, 1.15, 4.8, 6.8, 8.3], "RPBE": [0.08, 0.08, 13.0, 13.1, 13.1], "log10_prefactor": 16.9}, {"step": "2 H* → H2*", "times": "1/2", "rev-vdW-DF2": [0.34, 1.19, 0.7, 2.8, 4.3], "r²SCAN+rVV10": [0.15, 1.0, 2.8, 4.5, 5.8], "optB88-vdW": [0.44, 1.35, -1.0, 1.4, 3.2], "RPBE": [0.33, 1.31, -0.6, 1.8, 3.5], "bonds_at_the_saddle": "H–H 1.11 Å", "log10_prefactor": 13.3}, {"step": "H2* → H2(g)", "times": "1/2", "rev-vdW-DF2": [0.05, 0.05, 11.7, 11.7, 11.6], "r²SCAN+rVV10": [0.04, 0.04, 11.8, 11.7, 11.6], "optB88-vdW": [0.06, 0.06, 11.6, 11.6, 11.5], "RPBE": [-0.01, 0.0, 12.3, 12.1, 12.0], "log10_prefactor": 12.1}]}, {"dose": "Al(CH3CH(CH2)CH3)3", "sum": "6 Al(CH3CH(CH2)CH3)3(g) + Ru(cyclo[CH2CHCHCHCHCH])* → RuAl6(s) + chd(g) + 17/2 CH3CH(CH3)CH3(g) + 19/2 CH3C(CH2)CH3(g)", "steps": [{"step": "Al(CH3CH(CH2)CH3)3(g) → Al(CH3CH(CH2)CH3)3*", "times": "6", "rev-vdW-DF2": [-1.69, 0.0, 4.8, 4.7, 4.7], "r²SCAN+rVV10": [-1.83, 0.0, 4.8, 4.7, 4.7], "optB88-vdW": [-1.78, 0.0, 4.8, 4.7, 4.7], "RPBE": [0.21, 0.21, -4.2, -3.7, -3.3]}, {"step": "Al(CH3CH(CH2)CH3)3* → Al(CH3CH(CH2)CH3)2* + CH3CH(CH2)CH3*", "times": "6", "rev-vdW-DF2": [0.1, 0.71, 5.9, 7.3, 8.2], "r²SCAN+rVV10": [0.26, 1.01, 2.8, 4.7, 6.0], "optB88-vdW": [0.06, 0.62, 6.9, 8.1, 8.9], "RPBE": [-0.19, 0.34, 9.9, 10.5, 11.0], "bonds_at_the_saddle": "Al–C 3.27 Å", "log10_prefactor": 13.5}, {"step": "Al(CH3CH(CH2)CH3)2* → Al(CH3CH(CH2)CH3)* + CH3CH(CH2)CH3*", "times": "6", "rev-vdW-DF2": [0.31, 0.6, 6.8, 7.9, 8.7], "r²SCAN+rVV10": [0.58, 0.89, 3.7, 5.4, 6.5], "optB88-vdW": [0.34, 0.56, 7.3, 8.3, 9.0], "RPBE": [0.12, 0.57, 7.2, 8.2, 8.9], "bonds_at_the_saddle": "Al–C 3.29 Å", "log10_prefactor": 13.2}, {"step": "Al(CH3CH(CH2)CH3)* → Al* + CH3CH(CH2)CH3*", "times": "6", "rev-vdW-DF2": [-0.26, 0.13, 11.2, 11.4, 11.6], "r²SCAN+rVV10": [-0.08, 0.36, 8.8, 9.4, 9.8], "optB88-vdW": [-0.33, 0.05, 12.0, 12.1, 12.1], "RPBE": [-0.33, 0.23, 10.1, 10.5, 10.8], "bonds_at_the_saddle": "Al–C 3.20 Å", "log10_prefactor": 12.6}, {"step": "CH3CH(CH2)CH3* → CH3C(CH2)CH3* + H*", "times": "19/2", "rev-vdW-DF2": [0.45, 0.93, 4.1, 5.7, 6.8], "r²SCAN+rVV10": [0.73, 1.0, 3.4, 5.1, 6.3], "optB88-vdW": [0.37, 0.91, 4.3, 5.8, 6.9], "RPBE": [0.59, 0.98, 3.5, 5.2, 6.4], "bonds_at_the_saddle": "C–H 2.07 Å", "log10_prefactor": 13.8}, {"step": "Ru(cyclo[CH2CHCHCHCHCH])* + H* → Ru(chd)*", "rev-vdW-DF2": [-0.25, 0.32, 9.1, 9.8, 10.2], "r²SCAN+rVV10": [-0.45, 0.14, 11.0, 11.3, 11.6], "optB88-vdW": [-0.2, 0.43, 7.9, 8.8, 9.4], "RPBE": [-0.24, 0.3, 9.3, 9.9, 10.4], "bonds_at_the_saddle": "C–H 1.45 Å", "log10_prefactor": 12.6}, {"step": "Ru(chd)* → Ru* + chd*", "note": "Its top isn't a converged saddle, but is held where a learned potential's was.", "rev-vdW-DF2": [0.91, 1.69, -4.6, -1.7, 0.4], "r²SCAN+rVV10": [1.27, 1.98, -7.7, -4.2, -1.7], "optB88-vdW": [0.73, 1.58, -3.4, -0.7, 1.3], "RPBE": [0.86, 1.76, -5.3, -2.2, -0.1], "log10_prefactor": 13.2}, {"step": "chd* → chd(g)", "rev-vdW-DF2": [1.75, 1.75, -0.1, 3.1, 5.3], "r²SCAN+rVV10": [1.69, 1.69, 0.6, 3.7, 5.8], "optB88-vdW": [1.82, 1.82, -0.8, 2.5, 4.8], "RPBE": [0.72, 0.72, 10.9, 12.2, 13.0], "log10_prefactor": 18.5}, {"step": "CH3CH(CH2)CH3* + H* → CH3CH(CH3)CH3*", "times": "17/2", "rev-vdW-DF2": [-0.11, 1.35, -1.5, 1.0, 2.7], "r²SCAN+rVV10": [-0.34, 1.16, 0.5, 2.6, 4.2], "optB88-vdW": [-0.03, 1.51, -3.3, -0.5, 1.5], "RPBE": [-0.25, 1.49, -3.0, -0.3, 1.7], "bonds_at_the_saddle": "C–H 1.53 Å", "log10_prefactor": 12.8}, {"step": "CH3CH(CH3)CH3* → CH3CH(CH3)CH3(g)", "times": "17/2", "rev-vdW-DF2": [0.37, 0.37, 11.6, 12.1, 12.4], "r²SCAN+rVV10": [0.38, 0.38, 11.5, 12.0, 12.3], "optB88-vdW": [0.44, 0.44, 10.7, 11.4, 11.8], "RPBE": [-0.13, 0.0, 13.0, 13.1, 13.1], "log10_prefactor": 15.3}, {"step": "CH3C(CH2)CH3* → CH3C(CH2)CH3(g)", "times": "19/2", "rev-vdW-DF2": [0.82, 0.82, 8.7, 10.2, 11.2], "r²SCAN+rVV10": [0.66, 0.66, 10.5, 11.6, 12.4], "optB88-vdW": [0.92, 0.92, 7.6, 9.3, 10.5], "RPBE": [0.01, 0.01, 13.0, 13.1, 13.1], "log10_prefactor": 17.4}, {"step": "Ru* → Ru(s)", "reaction_energy_eV": {"rev-vdW-DF2": -1.54, "r²SCAN+rVV10": -1.83, "optB88-vdW": -1.37, "RPBE": -1.11}}, {"step": "1/6 Ru(s) + Al* → 1/6 RuAl6(s)", "times": "6", "reaction_energy_eV": {"rev-vdW-DF2": -1.14, "r²SCAN+rVV10": -1.45, "optB88-vdW": -1.07, "RPBE": -1.1}}]}]}, "competing_reactions": {"fastest_steps_of_each_reactant_and_ligand": {"Ru(C6H6)(chd)*": [{"step": "Ru(C6H6)(chd)* → Ru(C6H6)(chd)(g)", "rev-vdW-DF2": [0.63, 0.63, 11.2, 12.2, 12.8], "r²SCAN+rVV10": [0.68, 0.68, 10.7, 11.8, 12.5], "optB88-vdW": [0.75, 0.75, 9.9, 11.1, 12.0], "RPBE": [-0.21, 0.0, 13.0, 13.1, 13.1], "log10_prefactor": 17.7}, {"step": "Ru(C6H6)(chd)* → Ru(cyclo[CCHCHCHCHCH])(chd)* + H*", "values": "as above"}, {"step": "Ru(C6H6)(chd)* → Ru(cyclo[CH2CHCHCHCHCH])(C6H6)* + H*", "rev-vdW-DF2": [-1.12, 0.76, 5.3, 6.4, 7.2], "r²SCAN+rVV10": [-0.7, 0.98, 3.0, 4.5, 5.5], "optB88-vdW": [-1.29, 0.8, 4.9, 6.1, 6.9], "RPBE": [-0.47, 1.12, 1.4, 3.2, 4.5], "bonds_at_the_saddle": "C–H 1.58 Å", "log10_prefactor": 13.1}], "Al(CH3CH(CH2)CH3)3*": [{"step": "Al(CH3CH(CH2)CH3)3* → Al(CH3CH(CH2)CH3)2* + CH3CH(CH2)CH3*", "values": "as above"}, {"step": "Al(CH3CH(CH2)CH3)3* → Al(CH3CH(CH2)CH3)3(g)", "rev-vdW-DF2": [1.69, 1.69, 1.8, 4.8, 6.9], "r²SCAN+rVV10": [1.83, 1.83, 0.3, 3.6, 5.9], "optB88-vdW": [1.78, 1.78, 0.9, 4.1, 6.3], "RPBE": [-0.21, 0.0, 13.0, 13.1, 13.1], "log10_prefactor": 19.7}], "chd*": [{"step": "chd* → cyclo[CH2CHCHCHCHCH]* + H*", "rev-vdW-DF2": [0.14, 1.09, 3.0, 4.9, 6.2], "r²SCAN+rVV10": [0.38, 1.2, 1.8, 3.9, 5.4], "optB88-vdW": [0.06, 1.07, 3.3, 5.1, 6.4], "RPBE": [0.17, 1.1, 2.9, 4.8, 6.1], "bonds_at_the_saddle": "C–H 1.85 Å", "log10_prefactor": 14.5}, {"step": "chd* → chd(g)", "values": "as above"}], "C6H6*": [{"step": "C6H6* → C6H6(g)", "values": "as above"}, {"step": "C6H6* → cyclo[CCHCHCHCHCH]* + H*", "rev-vdW-DF2": [0.67, 1.88, -4.6, -1.3, 1.1], "r²SCAN+rVV10": [0.73, 1.79, -3.6, -0.4, 1.8], "optB88-vdW": [0.53, 1.91, -4.9, -1.5, 0.9], "RPBE": [0.16, 1.55, -1.0, 1.7, 3.6], "bonds_at_the_saddle": "C–H 1.43 Å", "log10_prefactor": 15.3}], "CH3CH(CH2)CH3*": [{"step": "CH3CH(CH2)CH3* → CH3C(CH2)CH3* + H*", "values": "as above"}]}, "the_precursor_alone": {"about": "One dose and purge of the precursor on the clean face at 400 °C, in rev-vdW-DF2's simulation.", "gases_given_off_less_taken_up_per_nm2": {"H2(g)": 0.89, "Ru(C6H6)(chd)(g)": -0.85, "C6H6(g)": 0.54}, "left_on_each_nm2": {"Ru(cyclo[CH2CHCHCHCHCH])*": 0.76, "cyclo[CCCCHCHCH]*": 0.2, "cyclo[CCCHCHCHCH]*": 0.13, "Ru(C6H6)*": 0.066}, "one_of_its_routes": "Ru(C6H6)(chd)(g) → Ru(cyclo[CH2CHCHCHCHCH])* + C6H6(g) + 1/2 H2(g)", "steps": [{"step": "Ru(C6H6)(chd)(g) → Ru(C6H6)(chd)*", "values": "as above"}, {"step": "Ru(C6H6)(chd)* → Ru(cyclo[CCHCHCHCHCH])(chd)* + H*", "values": "as above"}, {"step": "Ru(cyclo[CCHCHCHCHCH])(chd)* → Ru(chd)* + cyclo[CCHCHCHCHCH]*", "values": "as above"}, {"step": "Ru(chd)* → Ru(cyclo[CH2CHCHCHCHCH])* + H*", "values": "as above"}, {"step": "cyclo[CCHCHCHCHCH]* + H* → C6H6*", "values": "as above"}, {"step": "C6H6* → C6H6(g)", "values": "as above"}, {"step": "2 H* → H2*", "times": "1/2", "values": "as above"}, {"step": "H2* → H2(g)", "times": "1/2", "values": "as above"}]}, "by_thermodynamics": {"about": "Each reactant's most favourable overall reaction by itself or with the film, whatever its rate, among the calculated solids and this network's gases, by rev-vdW-DF2's free energy at 300 °C.", "Ru(C6H6)(chd)": {"reaction": "Ru(C6H6)(chd)(g) → Ru(s) + 17/2 C(s) + 7/2 CH4(g)", "electronic energy, and free energy at 200, 300 and 400 °C with each gas at 1 bar, in eV": {"rev-vdW-DF2": [-5.39, -7.0, -7.3, -7.58], "r²SCAN+rVV10": [-5.57, -7.17, -7.47, -7.75], "optB88-vdW": [-5.54, -7.15, -7.45, -7.73], "RPBE": [-4.44, -6.05, -6.35, -6.63]}, "agreement": "The functionals agree on the sign at 300 °C, where they differ by up to 1.12 eV, or 16% of its mean size."}, "Al(CH3CH(CH2)CH3)3": {"reaction": "2 RuAl(s) + Al(CH3CH(CH2)CH3)3(g) → Ru2Al3(s) + 21/4 C(s) + 27/4 CH4(g)", "electronic energy, and free energy at 200, 300 and 400 °C with each gas at 1 bar, in eV": {"rev-vdW-DF2": [-3.47, -7.3, -8.0, -8.69], "r²SCAN+rVV10": [-3.66, -7.48, -8.19, -8.87], "optB88-vdW": [-3.37, -7.19, -7.9, -8.58], "RPBE": [-3.77, -7.59, -8.3, -8.98]}, "agreement": "The functionals agree on the sign at 300 °C, where they differ by up to 0.40 eV, or 5% of its mean size."}}, "decomposition_in_the_gas": {"method": "Single points in Gaussian bases in our DFT code, on PBE0-D3(BJ) structures, for the single steps that a search with the learned potential OrbMol-v2 found likeliest. Saddles have transition-state theory's rates, and bonds that break without one a ceiling, from rejoining at every collision. The rates are for 10 Pa of the vapour in 100 Pa of N2, and are forward ones alone, so less is lost where the products rejoin. Surfaces, chains and routes of several steps aren't counted, and can be far faster. Against 5 measured rates of silanes' and aluminium alkyls' eliminations at high pressure, the rates were off by a mean factor of 18.1 in ωB97M-V, 19.8 in PBE0-D3(BJ) and 86.0 in r²SCAN-D4. As free-energy barriers, in ωB97M-V, 8 differences between them of over 0.2 eV (0.68 on average) were 29% off, and 100% had the right sign. So ωB97M-V missed our pass mark (tenfold, with differences under 50% off and 85% right in sign). No transition metal's rate was checked, nor the slowing at low pressure. These rates aren't in the simulation.", "Ru(C6H6)(chd)": {"fastest_at_400_°C": "Ru(C6H6)(chd) → Ru(chd) + C6H6", "doubts": ["A cyclic diene can pass its hydrogens to the metal and on to another ligand, or lose them as H2, in several steps, which the total lacks.", "Some of these results are doubtful; see the notes after them."], "log10 of a ceiling on the calculated channels' forward rate per second at 200, 300 and 400 °C": {"ωB97M-V": [-14.0, -8.3, -4.3], "PBE0-D3(BJ)": [-14.0, -8.3, -4.3], "r²SCAN-D4": [-15.0, -9.1, -5.0], "ωB97M(2)": [-20.2, -13.4, -8.6], "CCSD(T)": [-17.6, -11.3, -6.8]}, "notes_on_the_results": {"doubts": ["ωB97M-V's energy of Ru(C6H6)(chd) → Ru(chd) + C6H6 is 33 kJ/mol below CCSD(T)'s 338 (both electronic), so the main value is unsure.", "The energy of Ru(C6H6)(chd) → Ru(chd) + C6H6 by ωB97M(2) lies 47 kJ/mol outside the other functionals' 305 to 314 (all electronic). Either side may be wrong."]}}, "Al(CH3CH(CH2)CH3)3": {"fastest_at_400_°C": "Al(CH3CH(CH2)CH3)3 → AlH(CH3CH(CH2)CH3)2 + CH3C(CH2)CH3", "doubts": ["Some of these results are doubtful; see the notes after them."], "log10 of the calculated channels' forward rate per second at 200, 300 and 400 °C": {"ωB97M-V": [1.4, 3.6, 5.1], "PBE0-D3(BJ)": [2.2, 4.3, 5.7], "r²SCAN-D4": [3.6, 5.4, 6.4], "ωB97M(2)": [1.1, 3.3, 4.9], "CCSD(T)": [1.1, 3.3, 4.9]}, "notes_on_the_results": {"doubts": ["This molecule is one of the check's. At 140 °C and high pressure, ωB97M-V's rate for single molecules is 280 times too fast."]}}}}, "simulated_growth": {"about": "Simulated every 25 °C. Growth is the metal's atoms a nm² in the last cycle, and counts from 0.15. It's unlimited, as in chemical vapour deposition, if it's over 30 or if a dose of the precursor by itself still deposits over a quarter as much after 200 to 1,900 s of it, on the shared steps, which lack any traps or routes that this cycle's add. That deposit may then still be changing, by tenfold or more. What one reactant deposits otherwise is named at about that share, and etching is a net loss of the metal. Such rates assume an endless supply of gas. Self-limited growth needn't be saturated, since the cycle may clear the residues that stop a reactant by itself. A window is where growth is self-limited, the metal's share of the deposit is within 9 at.% of the film's, the precursor doesn't go on depositing with its residues, and no foreign solid is named. One is named only if it's favoured at the end of every dose (in unlimited growth, of the precursor's), among the elements and the incomplete set of compounds, nearly all binary, that were calculated. The face also has to hold over one atom a nm² of each of its foreign elements, even if only in whole ligands, so a solid may be favoured within a window too. Of several, the one that gains most for each of its atoms is named, though another may be more stable. All four functionals put every checked deposition from a halide, a carbonyl or RuO4 too far uphill, by about half of its enthalpy's mean size, so a lack of growth, or etching, may be false even where they agree.", "doubt": "Any metal from the precursor by itself grows at this compound face's rates, though it would soon cover the face, so such growth may be false. The precursor's carbon has no sink in the model's main runs, so any that stays shuts the face, and limits the growth by assumption. A lack of deposition by the precursor alone, or a window's upper end, is therefore no sign that it's stable. In the other limit, if its carbon can also become graphite with no barrier, which may be too easy, the precursor alone first goes on depositing at 475 °C in rev-vdW-DF2. Only bare C atoms and chains become graphite, so any other fragments can jam the face, and delay that by over 100 K.", "rev-vdW-DF2": {"outcomes": {"50 °C": "no growth of RuAl; the co-reactant by itself, from the clean face, goes on depositing its own metal", "75 to 325 °C": "the cycles deposit an excess of the co-reactant's metal; the co-reactant by itself, from the clean face, goes on depositing its own metal", "350 to 600 °C": "the cycles deposit an excess of the co-reactant's metal, off the film's composition; the co-reactant by itself, from the clean face, goes on depositing its own metal", "625 to 650 °C": "unlimited growth, off the film's composition, with solid C favoured; the co-reactant by itself, from the clean face, goes on depositing its own metal"}, "°C": [100, 150, 200, 250, 300, 350, 400], "Ru in a cycle": [0, 0, 0, 0.021, 0.1, 0.16, 0.62], "Al in a cycle": [2.8, 25, 230, 42000, 440000, 2400000, 6800000], "Ru from the precursor alone, with no sink for its carbon": [0, 0, 0, 0, 0, 0, 0.012], "Ru from the precursor alone, if its residues can form solids, and its carbon graphite, with no barrier": [0, 0, 0, 0, 0, 0, 0.015], "atoms from Al(CH3CH(CH2)CH3)3 alone, in one dose after a long exposure of the clean face": [26, 740, 12000, 110000, 710000, 3500000, 6800000], "still_changing_in_the_last_cycle": "50, 125 to 225 and 300 to 350 °C", "C left in broken ligands by its first dose": [5.5, 5.1, 3.8, 1.8, 1.6, 1.7, 1.9], "at_50_°C_where_the_cycles_give_no_growth": {"left_on_each_nm2": {"H*": 22, "Al*": 6.0, "CH3CH(CH2)CH3*": 1.2, "Al(CH3CH(CH2)CH3)3*": 1.2}}}, "r²SCAN+rVV10": {"outcomes": {"50 °C": "no growth of RuAl", "75 °C": "no growth of RuAl; the co-reactant by itself, from the clean face, goes on depositing its own metal", "100 to 450 °C": "the cycles deposit an excess of the co-reactant's metal; the co-reactant by itself, from the clean face, goes on depositing its own metal", "475 to 650 °C": "the cycles deposit an excess of the co-reactant's metal, off the film's composition; the co-reactant by itself, from the clean face, goes on depositing its own metal"}, "°C": [100, 150, 200, 250, 300, 350, 400], "Ru in a cycle": [0, 0, 0, 0, 0, 0.013, 0.046], "Al in a cycle": [3.6, 67, 1300, 15000, 110000, 590000, 1400000], "Ru from the precursor alone, with no sink for its carbon": [0, 0, 0, 0, 0, 0, 0], "Ru from the precursor alone, if its residues can form solids, and its carbon graphite, with no barrier": [0, 0, 0, 0, 0, 0, 0], "atoms from Al(CH3CH(CH2)CH3)3 alone, in one dose after a long exposure of the clean face": [2.9, 95, 2000, 23000, 180000, 690000, 1400000], "still_changing_in_the_last_cycle": "175 to 300 °C", "C left in broken ligands by its first dose": [0.32, 0.39, 0.44, 0.19, 0.015, 0.034, 0.13], "at_75_°C_where_the_cycles_give_no_growth": {"left_on_each_nm2": {"H*": 21, "Al*": 3.6, "CH3CH(CH2)CH3*": 3.4, "Al(CH3CH(CH2)CH3)3*": 1.2}}}, "optB88-vdW": {"outcomes": {"50 °C": "no growth of RuAl, with solid AlH3 (which is unstable to its elements at 300 °C, and so stands for an impure film) favoured", "75 °C": "no growth of RuAl, with solid AlH3 (which is unstable to its elements at 300 °C, and so stands for an impure film) favoured; the co-reactant by itself, from the clean face, goes on depositing its own metal", "100 °C": "the cycles deposit an excess of the co-reactant's metal, with solid AlH3 (which is unstable to its elements at 300 °C, and so stands for an impure film) favoured; the co-reactant by itself, from the clean face, goes on depositing its own metal", "125 to 225 °C": "the cycles deposit an excess of the co-reactant's metal; the co-reactant by itself, from the clean face, goes on depositing its own metal", "250 to 550 °C": "the cycles deposit an excess of the co-reactant's metal, off the film's composition; the co-reactant by itself, from the clean face, goes on depositing its own metal", "575 to 600 °C": "the cycles deposit an excess of the co-reactant's metal, off the film's composition; a dose converts or removes nearly all of the main solid within reach, so the amounts may depend on that assumed depth; the co-reactant by itself, from the clean face, goes on depositing its own metal", "625 to 650 °C": "unlimited growth, off the film's composition, with solid C favoured; a dose converts or removes nearly all of the main solid within reach, so the amounts may depend on that assumed depth; the co-reactant by itself, from the clean face, goes on depositing its own metal"}, "°C": [100, 150, 200, 250, 300, 350, 400], "Ru in a cycle": [0, 0, 0.018, 0.2, 0.28, 0.95, 1.4], "Al in a cycle": [3.2, 33, 320, 25000, 220000, 1800000, 7200000], "Ru from the precursor alone, with no sink for its carbon": [0, 0, 0, 0, 0.0071, 0.025, 0.014], "Ru from the precursor alone, if its residues can form solids, and its carbon graphite, with no barrier": [0, 0, 0, 0, 0.0071, 0.025, 0.021], "atoms from Al(CH3CH(CH2)CH3)3 alone, in one dose after a long exposure of the clean face": [11, 340, 5900, 59000, 410000, 2100000, 7200000], "still_changing_in_the_last_cycle": "150 to 175 and 250 to 300 °C", "C left in broken ligands by its first dose": [8.7, 8.3, 7.6, 5.8, 4.9, 4.9, 5.0], "at_75_°C_where_the_cycles_give_no_growth": {"left_on_each_nm2": {"H*": 22, "Al*": 7.8, "Ru(cyclo[CCHCHCHCHCH])(chd)*": 1.2, "Al(CH3CH(CH2)CH3)3*": 1.1}}}, "RPBE": {"outcomes": {"50 to 650 °C": "no growth of RuAl"}, "°C": [100, 150, 200, 250, 300, 350, 400], "Ru in a cycle": [0, 0, 0, 0, 0, 0, 0], "Al in a cycle": [0, 0, 0, 0, 0, 0, 0], "Ru from the precursor alone, with no sink for its carbon": [0, 0, 0, 0, 0, 0, 0], "Ru from the precursor alone, if its residues can form solids, and its carbon graphite, with no barrier": [0, 0, 0, 0, 0, 0, 0], "C left in broken ligands by its first dose": [0, 0, 0, 0, 0, 0, 0], "at_400_°C_where_the_cycles_give_no_growth": {"left_on_each_nm2": {}, "most_limiting_step": "None was confirmed. Making Al(CH3CH(CH2)CH3)3* → Al(CH3CH(CH2)CH3)2* + CH3CH(CH2)CH3* ten times faster both ways raises the growth a few cycles later from 1.3e-05 to 3.1e-05, the most of 7 tried that pile up no residue, but that gain fades. Over the last 20 of 200 more cycles the mean growth is 4.2e-08 with that haste, and 6.6e-07 without. No other step was followed so long."}}, "rev-vdW-DF2, if every adsorbate crowds every other": {"50 to 75 °C": "no growth of RuAl", "100 to 125 °C": "no growth of RuAl; the co-reactant by itself, from the clean face, goes on depositing its own metal", "150 to 650 °C": "the cycles deposit an excess of the co-reactant's metal; the co-reactant by itself, from the clean face, goes on depositing its own metal"}}, "one_simulated_cycle": {"about": "Cycle 100 of rev-vdW-DF2's simulation at 350 °C, on each nm². Only the largest amounts are given.", "doses": [{"dose": "Ru(C6H6)(chd)", "gases_given_off_less_taken_up": {"H2(g)": 0.21, "Ru(C6H6)(chd)(g)": -0.16, "C6H6(g)": 0.062}, "left_after_its_purge": {"Al*": 8.3, "Ru(C6H6)*": 1.1, "Ru(cyclo[CH2CHCHCHCHCH])*": 0.16, "cyclo[CCCHCHCHCH]*": 0.071}, "change_in_solids": {"Al(s)": 0.031}}, {"dose": "Al(CH3CH(CH2)CH3)3", "gases_given_off_less_taken_up": {"CH3C(CH2)CH3(g)": 7200000, "H2(g)": 3600000, "Al(CH3CH(CH2)CH3)3(g)": -2400000, "CH3CH(CH3)CH3(g)": 7600, "chd(g)": 0.15, "C6H6(g)": 0.11}, "left_after_its_purge": {"Al*": 8.4, "Ru(C6H6)*": 1.1}, "change_in_solids": {"Al(s)": 2400000, "RuAl6(s)": 0.091}}], "atoms_still_piling_up_in_each_cycle": {"C": 0.0056, "H": 0.0055}}, "simulated_window_up_to_400_°C": {"rev-vdW-DF2": "none", "r²SCAN+rVV10": "none", "optB88-vdW": "none", "RPBE": "none", "agreement": "No functional has one.", "rev-vdW-DF2, if every adsorbate crowds every other": "none"}}